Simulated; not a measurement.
{"formula": "Ag4PdF7", "space_group": "P1", "property": "Bader charges", "method": {"name": "r²SCAN, with Bader's analysis of the density", "program": "our DFT code", "known_error": "In our tests on over 100 crystals, our DFT code's and VASP's mean charges of an element differed by 0.01 e in the median, and by about 0.3 e at most, in perchlorates, where our DFT code's match a calculation with all the electrons."}, "notes": ["Sites are numbered by element in the order of the structure's list, and are given only where an element's atoms differ by 0.05 e or more.", "A Bader charge is not an oxidation state: in a salt it's usually smaller, and in an alloy it also counts how the atoms share the space.", "Our own script averages the atoms' charges, and gives any maximum of the density on a bond between two like atoms of a non-metal or metalloid to those atoms.", "The remaining notes are on the crystal's structure and ground state.", "r²SCAN can choose the wrong magnetic order, or give one to a crystal that really has none."], "caution": "The crystal's structure or ground state is in some doubt; see the notes after the results.", "values": {"mean_charges_e": {"Ag": 0.89, "Pd": 1.32, "F": -0.7}, "charges_of_unlike_sites_e": {"Ag1": 0.83, "Ag2": 0.79, "Ag3": 0.84, "Ag4": 1.11}, "mean_basin_volumes_Å3": {"Ag": 17.5, "Pd": 14.5, "F": 12.5}}, "structure": {"cell": {"a": 3.258, "b": 5.767, "c": 9.693, "alpha": 72.96, "beta": 81.81, "gamma": 83.55}, "sites": [["Ag", "1a", 0, 0, 0], ["Ag", "1a", 0.0721, 0.5686, 0.8119], ["Ag", "1a", 0.3186, 0.8503, 0.3872], ["Ag", "1a", 0.6452, 0.4347, 0.184], ["Pd", "1a", 0.6856, 0.211, 0.6048], ["F", "1a", 0.1483, 0.4775, 0.5658], ["F", "1a", 0.2242, 0.9471, 0.6417], ["F", "1a", 0.3614, 0.1584, 0.1388], ["F", "1a", 0.5274, 0.678, 0.9733], ["F", "1a", 0.5933, 0.2394, 0.8202], ["F", "1a", 0.7556, 0.1856, 0.3901], ["F", "1a", 0.9366, 0.6956, 0.2447]], "relaxed_in": "r²SCAN", "starting_structure": "a calculated one from the Alexandria database"}, "ground_state": {"method": "r²SCAN", "program": "our DFT code", "energy_above_hull_meV_per_atom": 33, "magnetic_order": "ferrimagnetic", "kind_of_order_is_decided_in_this_method": false}, "notes_on_the_results": {"notes": ["The remaining notes are on the crystal's structure and ground state.", "The crystal's relaxation began in space group Cm with 12 atoms in the primitive cell, and didn't keep that symmetry.", "The magnetic order is undecided, since the lowest states are too close to rank with confidence.", "The gap depends on the order: in r²SCAN and on the same k-points, another state, with opposed spins and no net moment, has a gap that is 0.12 eV wider.", "Without a U, the gap in r²SCAN of a compound with moments on an open d shell can be several times too narrow."]}, "run_times": {"this_property": ["Our DFT code, r²SCAN single point with Bader charges (48 atoms, 192 k-points, spin-polarised): 11 min on 32 vCPUs (AMD EPYC)."]}}